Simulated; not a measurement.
{"formula": "K3Cr3TiO8", "space_group": "R-3m", "property": "Bader charges", "method": {"name": "r²SCAN+U (U = 1 eV on Cr and 1.4 eV on Ti), with Bader's analysis of the density", "program": "our DFT code", "known_error": "In our tests on over 100 crystals, our DFT code's and VASP's mean charges of an element differed by 0.01 e in the median, and by about 0.3 e at most, in perchlorates, where our DFT code's match a calculation with all the electrons."}, "notes": ["A Bader charge is not an oxidation state: in a salt it's usually smaller, and in an alloy it also counts how the atoms share the space.", "Our own script averages the atoms' charges, and gives any maximum of the density on a bond between two like atoms of a non-metal or metalloid to those atoms.", "The remaining notes are on the crystal's structure and ground state.", "In our tests on oxides, the gap in r²SCAN with a U missed measured ones by 0.5 eV on average, and was about as often too wide as too narrow.", "r²SCAN+U can choose the wrong magnetic order, or give one to a crystal that really has none."], "caution": "The crystal's structure or ground state is in some doubt; see the notes after the results.", "values": {"mean_charges_e": {"K": 0.84, "Cr": 1.84, "Ti": 2.35, "O": -1.29}, "mean_basin_volumes_Å3": {"K": 16.7, "Cr": 8.0, "Ti": 6.8, "O": 13.4}}, "structure": {"cell": {"a": 5.993, "c": 18.368}, "sites": [["K", "9d", 0.5, 0, 0.5], ["Cr", "9e", 0.5, 0, 0], ["Ti", "3a", 0, 0, 0], ["O", "6c", 0, 0, 0.2777], ["O", "18h", 0.1631, 0.8369, 0.0558]], "relaxed_in": "r²SCAN+U (U = 1 eV on Cr and 1.4 eV on Ti)", "starting_structure": "a calculated one from the Alexandria database"}, "ground_state": {"method": "r²SCAN+U", "program": "our DFT code", "energy_above_hull_meV_per_atom": 20, "magnetic_order": "antiferromagnetic"}, "notes_on_the_results": {"notes": ["The remaining notes are on the crystal's structure and ground state.", "In its magnetic order, a distortion shifts atoms by up to 0.01 Å, which is averaged out in the structure that is given."]}, "run_times": {"this_property": ["Our DFT code, r²SCAN+U single point with Bader charges (30 atoms, 100 k-points, spin-polarised): 2.2 min on 16 vCPUs (Intel Xeon)."]}}